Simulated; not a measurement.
{"formula": "FeSb2F8", "space_group": "P-1", "property": "a calculation that gave no result", "of": {"calculation": "the peeling of one layer"}, "method": {"name": "the peeling of one layer, for the crystal as relaxed in r²SCAN+U+rVV10 (U = 2.5 eV on Fe)", "program": "The DFT code for the ground state"}, "notes": ["Those differ slightly, which adds to the error of any difference between the runs, and can by itself fail a check.", "The remaining notes are on the crystal's structure and ground state.", "In our tests on five chlorides and bromides, the gap in r²SCAN with a U was up to 1.5 eV too narrow. We have tested no fluoride, whose gap may be several eV too narrow.", "r²SCAN+U+rVV10 can choose the wrong magnetic order, or give one to a crystal that really has none.", "With a U, an order of the d orbitals can distort a crystal far more than it really does."], "structure": {"cell": {"a": 5.102, "b": 5.735, "c": 5.905, "alpha": 73.57, "beta": 74.88, "gamma": 77.75}, "sites": [["Fe", "1a", 0, 0, 0], ["Sb", "2i", 0.314, 0.34, 0.3344], ["F", "2i", 0.0926, 0.6309, 0.5861], ["F", "2i", 0.2233, 0.6396, 0.0537], ["F", "2i", 0.2405, 0.0575, 0.6688], ["F", "2i", 0.2762, 0.1209, 0.1432]], "relaxed_in": "r²SCAN+U+rVV10 (U = 2.5 eV on Fe)", "starting_structure": "a calculated one from the Alexandria database"}, "ground_state": {"method": "r²SCAN+U+rVV10", "program": "dft", "energy_above_hull_meV_per_atom": 24, "magnetic_order": "antiferromagnetic"}, "notes_on_the_results": {"notes": ["One of the crystal's layers was to be taken out into vacuum, but its electrons with a U went into other orbitals than they fill in the crystal.", "The remaining notes are on the crystal's structure and ground state.", "The crystal's relaxation began in space group C2/m with 11 atoms in the primitive cell, and didn't keep that symmetry."]}, "run_times": {"this_calculation": ["r²SCAN+U+rVV10 single point, 2 runs (22 atoms, spin-polarised): 12 s (48 k-points) and 29 s (8 k-points, cell with vacuum) on 16 vCPUs (AMD EPYC).", "r²SCAN+U+rVV10 relaxation in a fixed cell (22 atoms, 8 k-points, spin-polarised, cell with vacuum, 8 steps): 63 s on 16 vCPUs (AMD EPYC).", "r²SCAN+U+rVV10 relaxation in a fixed cell (22 atoms, 8 k-points, spin-polarised, cell with vacuum, 8 steps): 21 min on 16 vCPUs (AMD EPYC).", "Together these used 6.0 vCPU-hours."]}}